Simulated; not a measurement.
{"formula": "CoTi2S4", "space_group": "C2/m", "property": "vacancy", "of": {"defect": "Ti vacancy", "ends_as": "Co on Ti's site, 4.5 Å from a vacancy of Co", "charge": 0}, "method": {"name": "r²SCAN supercell, relaxed in a fixed cell", "program": "dft", "known_error": "In 25 pure metals the vacancy's energy was 0.3 eV from the measured one on average and up to 1.1 eV off; no alloy or metallic compound was checked, and of magnetic compounds only two oxides, whose O vacancies were 0.3 and 0.9 eV too high."}, "notes": ["Those differ slightly, which adds to the error of any difference between the runs, and can by itself fail a check.", "It is in an antiferromagnetic supercell of 70 atoms that repeats every 10.7 Å.", "In the compound the chemical potential of Ti is at most its element's, and wherever it is lower, the vacancy costs less by as much.", "The remaining notes are on the crystal's structure and ground state.", "Without a U, r²SCAN can turn an insulating sulfide or selenide with moments into a metal, as r²SCAN did GaV₄S₈ in our tests, though most such metals had no gap in HSE06 either.", "r²SCAN can give a metal moments that are too large, or that the real one lacks, and can choose the wrong order."], "structure": {"cell": {"a": 12.762, "b": 3.414, "c": 5.906, "beta": 117.47}, "sites": [["Co", "2a", 0, 0, 0], ["Ti", "4i", 0.254, 0, 0.2432], ["S", "4i", 0.1195, 0, 0.7908], ["S", "4i", 0.375, 0, 0.7107]], "relaxed_in": "r²SCAN", "starting_structure": "a calculated one from the Materials Project"}, "values": {"formation_energy_with_its_atom_put_in_its_element_eV": 3.48, "the_same_with_no_atom_moved_eV": 4.44, "element_as": "ω-Ti (space group P6/mmm, lower in r²SCAN than its usual form)", "change_of_net_moment_muB": null}, "ground_state": {"method": "r²SCAN", "program": "dft", "energy_above_hull_meV_per_atom": 0, "magnetic_order": "antiferromagnetic"}, "notes_on_the_results": {"notes": ["Relaxing moves the nearest atoms: 6 S by between 0.11 Å inwards and 0.08 Å outwards; 1 Co by under 0.01 Å. One Co atom moves into the empty site and leaves its own, so the defect is an antisite, 4.5 Å from a vacancy of Co. The distances that shorten by 0.4 Å or more, to under 3.6 Å, are 1 Co–S from 5.40 to 2.30 Å, 1 Co–S from 6.74 to 2.30 Å, 1 Co–S from 4.19 to 2.34 Å, 1 Co–Ti from 7.35 to 2.92 Å, 1 Co–Ti from 6.52 to 2.97 Å, 1 Co–S from 5.80 to 2.61 Å and 4 more, which may include new bonds.", "It has a net moment of 3.68 μB. A state with another net moment lies within 0.02 eV of this one, so its moment is unsure.", "A learned potential (PET-OMat) gave DFT its first guess, and found no other low minimum by pushing the atoms around this vacancy. The potential also relaxed nearby atoms of other elements into the empty site. Only its lowest result was a further starting structure for DFT, with one Co moved in from 4.4 Å away, though the nearest Co lies at 2.9 Å. That led to the lowest form. No run began with a new bond between the anions around the site that the Co left, which might lower the form with the moved Co. A form with the site still empty could persist behind a barrier, which wasn't calculated. Such a search can miss a still lower form. Also relaxed: the same site from its first guess, 0.53 eV higher (its largest move is Ti's 0.11 Å)."]}, "run_times": {"this_property": ["The learned potential PET-OMat, relaxations of a supercell with a vacancy (69 atoms, 1 defect position): 34 s on 16 vCPUs (AMD EPYC).", "r²SCAN relaxation in a fixed cell (69 atoms, 18 k-points, spin-polarised, 5 steps): 2.2 min on 16 vCPUs (AMD EPYC).", "r²SCAN single point, 4 runs (spin-polarised): from 10 s (14 atoms, 90 k-points) to 10 min (69 atoms, 150 k-points) on 16 vCPUs (AMD EPYC), summing to 13 min.", "r²SCAN relaxation in a fixed cell, with its SCF unconverged (69 atoms, 18 k-points, spin-polarised): 2.1 h on 16 vCPUs (Intel Xeon).", "r²SCAN relaxation in a fixed cell (69 atoms, 18 k-points, spin-polarised, 9 steps): 2.0 h on 32 vCPUs (Intel Xeon).", "r²SCAN single point, 2 runs (69 atoms, 18 k-points, spin-polarised): 2.3 to 3.9 min each on 16 vCPUs (Intel Xeon).", "r²SCAN single point (69 atoms, 150 k-points, spin-polarised): 24 min on 32 vCPUs (Intel Xeon).", "r²SCAN relaxation in a fixed cell, 2 runs (18 k-points, spin-polarised): 3.9 min (69 atoms, 4 steps) and 6.2 min (70 atoms, 5 steps) on 16 vCPUs (Intel Xeon).", "Together these used 117 vCPU-hours.", "Its runs, timed or not, include those on the perfect crystal, but not any shared ones behind its element's energy.", "Besides those, the learned potential PET-OMat, relaxations with an atom of another element moved into the empty site: 12 min on 16 vCPUs (AMD EPYC), for 64 vacancies at once."]}}